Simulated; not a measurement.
{"formula": "Ni5SnGe", "space_group": "P4/mmm", "property": "Bader charges", "method": {"name": "r²SCAN, with Bader's analysis of the density", "program": "our DFT code", "known_error": "In our tests on over 100 crystals, our DFT code's and VASP's mean charges of an element differed by 0.01 e in the median, and by about 0.3 e at most, in perchlorates, where our DFT code's match a calculation with all the electrons."}, "notes": ["A Bader charge is not an oxidation state: in a salt it's usually smaller, and in an alloy it also counts how the atoms share the space.", "Our own script averages the atoms' charges, and gives any maximum of the density on a bond between two like atoms of a non-metal or metalloid to those atoms.", "Electrons between the atoms, as in an electride, count as an atom's unless the density has a maximum there.", "The values leave out spin–orbit coupling."], "values": {"mean_charges_e": {"Ni": -0.12, "Sn": 0.55, "Ge": 0.07}, "mean_basin_volumes_Å3": {"Ni": 12.2, "Sn": 15.1, "Ge": 13.6}}, "structure": {"cell": {"a": 3.731, "c": 6.42}, "sites": [["Ni", "1a", 0, 0, 0], ["Ni", "4i", 0, 0.5, 0.2824], ["Sn", "1c", 0.5, 0.5, 0], ["Ge", "1b", 0, 0, 0.5]], "relaxed_in": "r²SCAN", "starting_structure": "a calculated one from the Alexandria database"}, "ground_state": {"method": "r²SCAN", "program": "our DFT code", "energy_above_hull_meV_per_atom": 57, "magnetic_order": "none"}, "run_times": {"this_property": ["Our DFT code, r²SCAN single point with Bader charges (7 atoms, 968 k-points): 23 s on 4 vCPUs (AMD EPYC)."]}}